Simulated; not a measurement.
{"formula": "Na4CuAgAs2", "space_group": "C2/m", "property": "relaxed structure and formation energy", "method": {"name": "r²SCAN", "program": "dft", "known_error": "On compounds other than oxides and halides in our tests, it missed measured formation enthalpies by 0.06 eV per atom and volumes by 1.6% on average. Its competing phases and elements may have used any of our builds. Put on one zero, their energies agreed within 0.13 meV per atom in nine of ten, but about one magnetic run in fifty ended in another state."}, "notes": ["A learned potential took the relaxation's first steps, and DFT finished it. No distortion of lower symmetry was looked for, except any that an order of spins or orbitals brings, so the crystal may be unstable against one.", "The hull is built from a list of measured and predicted phases of these elements, in the same method. Most of those were relaxed by a learned potential and then loosely by DFT, which in a few left the potential's cell as it was.", "In our tests the cohesive energies of 22 transition metals missed by 0.4 eV per atom on average, and a compound carries its elements' errors in proportion.", "The formation energy is relative to bcc Na, fcc Cu, fcc Ag and black As (not its usual form).", "Our list of phases has no other structure of this formula, so none was compared."], "structure": {"cell": {"a": 7.283, "b": 8.793, "c": 5.416, "beta": 92.4}, "sites": [["Na", "8j", 0.1441, 0.3243, 0.2491], ["Cu", "2a", 0, 0, 0], ["Ag", "2c", 0, 0, 0.5], ["As", "4i", 0.2765, 0, 0.233]], "relaxed_in": "r²SCAN", "before_relaxation": {"source": "a calculated one from the Open Quantum Materials Database", "space_group": "C2/m", "cell": {"a": 7.154, "b": 8.851, "c": 5.513, "beta": 91.68}, "sites": [["Na", "8j", 0.151, 0.3232, 0.2479], ["Cu", "2a", 0, 0, 0], ["Ag", "2c", 0, 0, 0.5], ["As", "4i", 0.282, 0, 0.2307]]}}, "values": {"formation_energy_eV_per_atom": -0.47, "energy_above_hull_meV_per_atom": 0, "cohesive_energy_eV_per_atom": 2.57, "band_gap_eV": 1.0, "gap_is_direct": false, "least_direct_gap_eV": 1.01, "density_g_per_cm3": 3.96, "volume_Å3_per_atom": 21.66, "magnetic_order": "none", "dimensions_of_bonding": 3, "is_polar": false, "nearest_neighbours_Å": {"Cu–As": 2.33, "Ag–As": 2.53, "Na–As": 3.01}, "neighbours": {"Na": "4 As at 3.01 to 3.23 Å, 1 Na at 3.09 Å and 2 Ag at 3.26 and 3.35 Å [NaAs₄, with angles of 85 to 139°; 3 more Na at 3.33 to 3.42 Å]", "Cu": "2 As at 2.33 Å (180° apart) and 2 Ag at 2.71 Å", "Ag": "2 As at 2.53 Å, 2 Cu at 2.71 Å and 8 Na (4 at 3.26 and 4 at 3.35 Å)", "As": "1 Cu at 2.33 Å, 1 Ag at 2.53 Å (Cu–As–Ag 68°) and 8 Na at 3.01 to 3.23 Å"}, "shortest_distances_of_other_pairs_Å": {"Na–Cu": 3.31}, "lowest_mixture_of_other_formulas": [{"formula": "Na2AgAs", "space_group": "Cmcm", "share_of_atoms": 0.5, "formation_energy_eV_per_atom": -0.473, "structure_is_from": "the Materials Project"}, {"formula": "Na2CuAs", "space_group": "Cmcm", "share_of_atoms": 0.5, "formation_energy_eV_per_atom": -0.467, "structure_is_from": "the Materials Project"}], "energy_above_that_mixture_meV_per_atom": 0}, "notes_on_the_results": {"notes": ["Through its 4 As, Na shares a face with 1 Na, edges with 6 Na, and corners with 13 Na (Na–As–Na 79 to 159°). That count leaves out Cu and Ag.", "The relaxed crystal is itself among the listed phases, one from OQMD.", "No moments survive from a start with parallel spins.", "The band gap is indirect, from the zone-boundary point k = (0, 1, 0) to Γ. The least direct gap lies at the zone-boundary point k = (0, 1, 0). Here k is in the reciprocal axes of the conventional cell.", "At its size, the gap in r²SCAN is typically 20 to 40% too narrow, by our tests, and can be under half the real one."]}, "run_times": {"relaxation_and_ground_state": ["The learned potential PET-MAD, first guess at the structure, which DFT may not use (8 atoms): 9 s on 4 vCPUs (Intel Xeon).", "r²SCAN single point, 2 runs (8 atoms): 13 s (60 k-points, spin-polarised) and 20 s (240 k-points) on 4 vCPUs (Intel Xeon).", "r²SCAN relaxation (8 atoms, 60 k-points, 4 steps): 12 s on 4 vCPUs (Intel Xeon).", "r²SCAN single point with band energies (8 atoms, 144 k-points, bands at 205 k-points): 14 s on 16 vCPUs (Intel Xeon).", "r²SCAN single point with band energies (8 atoms, 144 k-points, bands at 10 k-points): 13 s on 4 vCPUs (Intel Xeon).", "Together these used 8.2 vCPU-minutes."]}}